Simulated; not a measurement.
{"formula": "MnPtF6", "space_group": "R-3", "property": "orbital make-up of the electronic states", "method": {"name": "r²SCAN+U (U = 1.7 eV on Mn), with Löwdin's projections of the states", "program": "our DFT code", "known_error": "In our tests on eleven compounds of Cr to Ni, VASP's U, which acts on other orbitals than our DFT code's, gave the d states 1 to 9 points more of the valence edge, in one made the lowest empty state another band's, and moved the d states' centre up by up to 0.4 eV and the anion's p down by up to 0.6 in the five where those were compared, while another choice of orbitals often changes a share by 10 to 60% of itself."}, "notes": ["Our DFT code projects the states on free atoms' orbitals, made orthogonal by Löwdin's method, and our own script averages over energy, so counts and shares are approximate.", "A shell's centre is the mean energy of the middle 80% of its filled states, over all its element's atoms, and its marks are the means around their 10% and 90% points. Its count includes its share of the bonds, so a formally empty shell has one too.", "What a shell has below the lowest energy that is counted, as in the 2s bands of N, O and F, is left out, so its count can be short.", "Energies are from the valence-band top, and states are counted down to −12 eV. A shell may have gaps between its marks, so its centre is a mean and needn't be a level. Weight in a distant band can pull a mark far out, and the centre too.", "The U lowers the filled states of the shell that it acts on and raises the empty ones, so these figures depend on its size.", "The shares of the highest filled and the lowest empty state are means over any states that are degenerate with them. Those within 0.3 eV can differ, since a flatter band nearby can outweigh that state.", "The rest of the states lies in shells that aren't named, such as most elements' outer s, or in no orbital, as between the atoms. Most metals' empty p shells aren't projected on, so their neighbours' counts and shares take in part of that weight.", "These states are calculated without spin–orbit coupling, which would split Pt 5d.", "The remaining notes are on the crystal's structure and ground state.", "In our tests on five chlorides and bromides, the gap in r²SCAN with a U was up to 1.5 eV too narrow. We have tested no fluoride, whose gap may be several eV too narrow.", "r²SCAN+U can choose the wrong magnetic order, or give one to a crystal that really has none."], "structure": {"cell": {"a": 5.079, "c": 14.205}, "sites": [["Mn", "3a", 0, 0, 0], ["Pt", "3b", 0, 0, 0.5], ["F", "18f", 0.0152, 0.3637, 0.2472]], "relaxed_in": "r²SCAN+U (U = 1.7 eV on Mn)", "starting_structure": "a measured one from the Crystallography Open Database"}, "values": {"filled_shells": {"Mn 3d": {"electrons_per_atom": 5.1, "centre_eV": -1.66, "lower_mark_eV": -4.9, "upper_mark_eV": -0.1}, "Pt 5d": {"electrons_per_atom": 7.4, "centre_eV": -3.69, "lower_mark_eV": -7.3, "upper_mark_eV": -0.8}, "F 2p": {"electrons_per_atom": 5.6, "centre_eV": -4.29, "lower_mark_eV": -6.7, "upper_mark_eV": -2.1}}, "shares_within_0.3_eV_of_the_valence_band_top_percent": {"Mn 3d": 55, "F 2p": 29, "Pt 5d": 13, "the rest": 3}, "shares_within_0.3_eV_of_the_conduction_band_bottom_percent": {"Pt 5d": 56, "F 2p": 35, "Mn 3d": 2, "the rest": 7}, "shares_of_the_highest_filled_state_percent": {"Mn 3d": 50, "F 2p": 32, "Pt 5d": 16, "the rest": 3}, "shares_of_the_lowest_empty_state_percent": {"Pt 5d": 56, "F 2p": 32, "Mn 3d": 3, "the rest": 9}}, "ground_state": {"method": "r²SCAN+U", "program": "our DFT code", "energy_above_hull_meV_per_atom": 0, "magnetic_order": "antiferromagnetic"}, "run_times": {"this_property": ["Our DFT code, r²SCAN+U single point with density of states (16 atoms, 108 k-points, 1,092-point k-mesh for the density of states, spin-polarised): 49 s on 16 vCPUs (AMD EPYC)."]}}